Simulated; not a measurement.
{"formula": "Pt2Te3", "space_group": "R-3m", "property": "dilute substitutional solute", "of": {"solute": "W"}, "method": {"name": "r²SCAN+rVV10 supercell, relaxed in a fixed cell and corrected for its strain", "program": "dft", "known_error": "In pure non-magnetic metals, plain r²SCAN missed 22 measured heats of solution by 0.13 eV on average and up to 0.5, 32 changes of volume by 0.6 Å³ and up to 3.8, with transition metals' the worst, and 18 bindings with a vacancy by 0.07 eV and up to 0.2, and all three heats at saturation were 0.3 to 0.7 eV too high; no compound was checked."}, "notes": ["One atom of W took the place of one of Pt or Te in a supercell of 70 atoms that repeats every 10.6 Å, and the atoms were relaxed in the fixed cell. Each of five unlike sites was calculated.", "An element's sites are numbered in the order in which the structure lists them.", "The values leave out spin–orbit coupling."], "structure": {"cell": {"a": 4.012, "c": 51.653}, "sites": [["Pt", "6c", 0, 0, 0.0514], ["Pt", "6c", 0, 0, 0.1526], ["Te", "6c", 0, 0, 0.2551], ["Te", "6c", 0, 0, 0.3584], ["Te", "6c", 0, 0, 0.4625]], "relaxed_in": "r²SCAN+rVV10", "starting_structure": "a measured one from the Crystallography Open Database"}, "values": {"replaces": "Pt", "site": ["Pt", "6c", 0, 0, 0.1526], "heat_of_solution_from_its_element_eV": 1.66, "chemical_potential_of_the_replaced_atom_for_that_heat_from_its_element_eV": -0.31, "heat_of_solution_at_saturation_eV": 2.11, "change_of_volume_Å3_per_solute_atom": 2.1}, "ground_state": {"method": "r²SCAN+rVV10", "program": "dft", "energy_above_hull_meV_per_atom": 0, "magnetic_order": "none"}, "notes_on_the_results": {"notes": ["Its heat of solution on Pt2 is 1.66 eV, counted from bcc W (space group Im-3m). That is for the growth of the host that favours the solute most, with a chemical potential, counted from the element at 0 K, of −0.31 eV for Pt, in equilibrium with solid PtTe₂ from the Materials Project. The heat would be 2.23 eV on Pt1, 3.28 eV on Te3, 3.46 eV on Te2 and 3.53 eV on Te1, in the growth that favours each. So those differences needn't be site preferences. The W prefers the site of Pt2 to that of Te3 by 1.65 eV where the host is grown poorest in Pt, and the site of Pt2 to that of Te3 by 1.56 eV where it is poorest in Te. At saturation the heat on Pt2 is 2.11 eV, with chemical potentials, counted from the elements at 0 K, of −0.45 eV for W and −0.31 eV for Pt, in equilibrium with solid PtTe₂ from the Materials Project and solid WPt₂ from the Materials Project. The higher the heat at saturation, the less dissolves.", "With the W on Pt2, relaxing moves the nearest atoms: 3 Te by 0.11 Å inwards; 3 Pt by 0.03 Å outwards. The W ends 0.54 Å off the site, and as nearest neighbours has 3 Pt at 2.53 Å and 3 Te at 2.80 Å. By the cell's stress and the host's bulk modulus, each atom of W would swell the crystal by 2.1 Å³, or 9% of a mean atom's volume. The W has next to no moment.", "On Pt1 the W would change the volume by +3.1 Å³, has a moment of 1.66 μB, and has 6 Te at 2.75 Å. On Te3 it would change the volume by −5.8 Å³, has next to no moment, and has 3 Pt at 2.42 to 2.46 Å. On Te2 it would change the volume by −4.6 Å³, has a moment of 1.24 μB, and has 3 Pt at 2.57 to 2.61 Å and 1 Te at 2.84 Å. On Te1 it would change the volume by −4.4 Å³, has a moment of 1.24 μB, and has 3 Pt at 2.58 to 2.64 Å and 1 Te at 2.84 Å.", "No site between the atoms was calculated. Each cell was relaxed again after the W had been pushed 0.3 Å off its place, so that no symmetry could hold it. That gained no more than 0.02 eV. A lower form may still have been missed. Zero-point motion and the entropy of vibrations are left out."]}, "run_times": {"this_property": ["Choice of a supercell: 2 s on 16 vCPUs (Intel Xeon).", "r²SCAN+rVV10 single point (10 atoms, 756 k-points): 34 s on 16 vCPUs (AMD EPYC).", "r²SCAN+rVV10 single point, 9 runs: from 35 s (10 atoms, 756 k-points) to 7.7 min (70 atoms, 108 k-points) on 16 vCPUs (AMD EPYC), summing to 32 min.", "r²SCAN+rVV10 single point, 3 runs (70 atoms, 108 k-points, spin-polarised): 9.7 to 14 min each on 32 vCPUs (Intel Xeon), summing to 34 min.", "r²SCAN+rVV10 relaxation in a fixed cell, 18 runs (70 atoms, 12 k-points): from 94 s (4 steps) to 9.0 min (spin-polarised, 8 steps) on 16 vCPUs, summing to 71 min.", "Together these used 46 vCPU-hours.", "Its runs, timed or not, include those on the perfect crystal, but not any shared ones behind its elements' energies and its competing phases."]}}